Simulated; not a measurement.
{"formula": "Ca2Rh3O8", "space_group": "C2/m", "property": "surface energy and band edges", "of": {"face": "(3 1 -1)", "termination": "2 O, with Rh at 0.34 Å beneath it as cut"}, "method": {"name": "r²SCAN on a slab, with HSE06 for the band edges that are marked so", "program": "dft", "known_error": "Magnets with a gap are untested, and on ten faces of other crystals ionisation energies were on average 0.8 eV too low in r²SCAN and 0.4 eV off in HSE06, and up to 1.7 and 1.1 too low."}, "notes": ["The band edges are the crystal's own, and leave out the face's states in the gap.", "The moments are sizes, for each element's outermost atoms, however deep those lie. Each is within a sphere whose radius is about 0.4 of its atom's shortest bond, so a change in that bond at the face changes the value by that alone.", "The cut breaks 7.3 Ca–O (2.32 to 2.42 Å) and 7.3 Rh–O (1.99 to 2.06 Å) bonds per nm², for the two new faces together.", "The slab's atoms weren't shaken in DFT, so any distortion that orders the orbitals at the face may have been missed. In our tests with a U on six faces whose ions have a choice of orbitals, shaking lowered two surface energies, by 12 and 23%.", "The slab is bare and stoichiometric. A learned potential (PET-OMat) chose its cut and starting positions, from which r²SCAN relaxed it, with its middle held. A reconstruction may have been missed.", "The remaining notes are on the crystal's structure and ground state.", "r²SCAN can choose the wrong magnetic order, or give one to a crystal that really has none."], "caution": "Some of these results are doubtful; see the notes after them.", "structure": {"cell": {"a": 10.984, "b": 6.149, "c": 5.197, "beta": 110.42}, "sites": [["Ca", "4i", 0.2751, 0, 0.8369], ["Rh", "2a", 0, 0, 0], ["Rh", "4h", 0, 0.2564, 0.5], ["O", "4i", 0.0999, 0, 0.4137], ["O", "4i", 0.3992, 0, 0.5564], ["O", "8j", 0.1052, 0.2226, 0.8966]], "relaxed_in": "r²SCAN", "starting_structure": "a calculated one from the Alexandria database", "slab": {"atoms": 78, "thickness_A": 18.0, "surface_cell": {"a": 6.84, "b": 8.03, "gamma": 92.0}}}, "values": {"surface_energy_J_per_m2": 1.1, "ionisation_energy_eV": 5.16, "electron_affinity_eV": 4.82, "ionisation_energy_hse06_eV": 6.11, "electron_affinity_hse06_eV": 4.54, "gap_at_face_eV": 0.23, "filled_surface_states_above_valence_top_eV": 0.11, "tensile_surface_stress_averaged_over_directions_N_per_m": 1.0, "outer_atoms_move_out_from_slab_middle_A": {"O": -0.04}, "moment_within_spheres_of_topmost_atoms_μB": {"Rh": 0.58}, "their_moment_within_spheres_in_the_crystal_μB": {"Rh": 0.46}}, "ground_state": {"method": "r²SCAN", "program": "dft", "energy_above_hull_meV_per_atom": 17, "magnetic_order": "antiferromagnetic"}, "notes_on_the_results": {"notes": ["Those differ slightly, which adds to the error of any difference between the runs, and can by itself fail a check.", "The slab was started in the crystal's magnetic order, and no other was tried, but the spins of some Rh atoms near a face turned over.", "The remaining notes are on the crystal's structure and ground state.", "In its magnetic order, a distortion strains the crystal by up to 0.3% and shifts atoms by up to 0.01 Å, which is averaged out in the structure that is given.", "Without a U, the gap in r²SCAN of a compound with moments on an open d shell can be several times too narrow.", "The ground state leaves out spin–orbit coupling, which is strong on Rh, and can change or remove the moments, and with them the order and any gap."]}, "run_times": {"this_property": ["The learned potential PET-OMat, first guess at the structure, which DFT may not use (26 atoms): 10 s on 4 vCPUs (AMD EPYC).", "The learned potential PET-OMat, screening and relaxations of candidate slabs, 4 runs: from 98 s (at most 96 atoms, 1 face) to 9.6 min (at most 200 atoms, 9 faces) on 16 vCPUs, summing to 18 min.", "r²SCAN relaxation in a fixed cell, 5 runs (spin-polarised, cell with vacuum): from 74 s (52 atoms, 12 k-points, 6 steps) to 3.2 min (78 atoms, 9 k-points, 7 steps) on 16 vCPUs, summing to 9.8 min.", "r²SCAN single point, 12 runs (spin-polarised): from 23 s (52 atoms, 6 k-points, cell with vacuum) to 7.3 min (78 atoms, 20 k-points, cell with vacuum) on 16 vCPUs, summing to 27 min.", "r²SCAN single point with band energies, 5 runs (spin-polarised): from 7 s (26 atoms, 24 k-points, bands at 1 k-point) to 5.8 min (78 atoms, 20 k-points, bands at 17 k-points, cell with vacuum) on 16 vCPUs, summing to 16 min.", "HSE06 single point with band energies (26 atoms, 24 k-points, bands at 4 k-points, spin-polarised): 56 s on 16 vCPUs (AMD EPYC).", "HSE06 single point, 3 runs (spin-polarised, cell with vacuum): from 5.6 min (52 atoms, 6 k-points) to 8.6 min (78 atoms, 4 k-points) on 16 vCPUs (Intel Xeon), summing to 22 min.", "r²SCAN relaxation in a fixed cell, with its SCF unconverged (52 atoms, 12 k-points, spin-polarised, cell with vacuum): 6.9 min on 16 vCPUs (AMD EPYC).", "r²SCAN relaxation in a fixed cell (52 atoms, 12 k-points, spin-polarised, cell with vacuum, 11 steps): 64 min on 32 vCPUs (Intel Xeon).", "Together these used 61 vCPU-hours.", "These runs were for 3 cuts of its faces together."]}}